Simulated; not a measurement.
{"formula": "MgMn6As4", "space_group": "P-6m2", "property": "electric field gradients and quadrupole couplings", "method": {"name": "r²SCAN", "program": "dft", "known_error": "In our tests on 74 crystals, none a known magnet or with a U, 83 quadrupole couplings lay typically 10% from the measured ones, but small ones can be far off, and in four salts with nearly degenerate d orbitals Fe's Mössbauer splittings were mostly 1.6 to 3 times too large."}, "notes": ["The gradients are for atoms at rest. Vzz is the tensor's principal value of largest size. A coupling is the size of eQVzz/h, for the isotope's tabulated quadrupole moment Q (Stone, IAEA, INDC(NDS)-0833, 2021). A site's number counts its element's sites in the structure's order.", "The remaining notes are on the crystal's structure and ground state.", "A non-collinear magnetic order, of which none was calculated, may be lower.", "r²SCAN can give a metal moments that are too large, or that the real one lacks, and can choose the wrong order.", "r²SCAN's large moments on Mn made several metals' volumes over 5% too large in our tests."], "caution": "Some of these results are doubtful; see the notes after them.", "structure": {"cell": {"a": 7.503, "c": 3.709}, "sites": [["Mg", "1a", 0, 0, 0], ["Mn", "3j", 0.5389, 0.4611, 0], ["Mn", "3k", 0.2007, 0.7993, 0.5], ["As", "1c", "1/3", "2/3", 0], ["As", "3k", 0.8258, 0.1742, 0.5]], "relaxed_in": "r²SCAN", "starting_structure": "a calculated one from the Alexandria database"}, "values": {"sites": {"Mg": {"Vzz_1e21_V_per_m2": -0.09, "asymmetry": 0.84, "isotope": "25Mg", "quadrupole_coupling_size_MHz": 0.443, "highest_NQR_line_MHz": 0.12}, "Mn1": {"Vzz_1e21_V_per_m2": 0.96, "asymmetry": 0.65, "isotope": "55Mn", "quadrupole_coupling_size_MHz": 7.67, "highest_NQR_line_MHz": 2.15}, "Mn2": {"Vzz_1e21_V_per_m2": 2.92, "asymmetry": 0.79, "isotope": "55Mn", "quadrupole_coupling_size_MHz": 23.3, "highest_NQR_line_MHz": 6.38}, "As1": {"Vzz_1e21_V_per_m2": -5.78, "asymmetry": 0.77, "Vzz_axis": "along c", "isotope": "75As", "quadrupole_coupling_size_MHz": 43.5, "highest_NQR_line_MHz": 23.8}, "As2": {"Vzz_1e21_V_per_m2": -5.19, "asymmetry": 0.71, "isotope": "75As", "quadrupole_coupling_size_MHz": 39.0, "highest_NQR_line_MHz": 21.1}}}, "ground_state": {"method": "r²SCAN", "program": "dft", "energy_above_hull_meV_per_atom": 61, "magnetic_order": "ferrimagnetic", "kind_of_order_is_decided_in_this_method": false}, "notes_on_the_results": {"notes": ["By Löwdin's projections, As1's p orbital along the axis of Vzz holds 1.47 electrons, and the two across it 1.45 each on average; As2's p orbital along the axis of Vzz holds 1.45 electrons, and the two across it 1.44 each on average. These counts move charge from anions to cations, so they compare only between sites with like neighbours, and to about 0.03 electron. In our tests an imbalance of under 0.2 electron followed the gradient poorly.", "At Mg, Mn1 and Mn2, a coarser mesh of k-points may change the gradient by up to a quarter, or by 0.04 × 10²¹ V/m² where it is small.", "The gradients are those of the magnetic state, whose order, uneven filling of the orbitals or slight distortion can give a site a gradient or an asymmetry that the structure's symmetry forbids. Where it makes a site's atoms differ, the largest is given. Vzz runs from −5.19 to +3.64 at As2, from −0.64 to +0.96 at Mn1 and from +2.18 to +2.92 at Mn2. An NQR line leaves out the hyperfine field of that order, which would split it.", "Where the asymmetry is near 1, Vzz's sign and axis say little.", "The remaining notes are on the crystal's structure and ground state.", "The magnetic order is undecided, since the lowest states are too close to rank with confidence.", "In its magnetic order, a distortion strains the crystal by up to 0.3% and shifts atoms by up to 0.10 Å, which is averaged out in the structure that is given."]}, "run_times": {"this_property": ["r²SCAN single point with electric field gradients, 2 runs (11 atoms, spin-polarised): 63 s (528 k-points) and 2.1 min (1,080 k-points) on 16 vCPUs (AMD EPYC).", "r²SCAN single point (11 atoms, 672 k-points, spin-polarised): 1.8 min on 16 vCPUs (AMD EPYC).", "Together these used 79 vCPU-minutes."]}}